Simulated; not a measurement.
{"film": "Mo", "face": "Mo(110)", "precursor": "MoOCl3", "co_reactants": ["N2H4"], "about": "A calculated cycle of thermal atomic layer deposition (ALD), in growth on one face of the film itself, so it says nothing of nucleation on another material. Its values are calculated, and use a measurement only where they say so. The precursor and the process may never have been tried, and volatility wasn't calculated. * marks an adsorbed species, (g) a gas and (s) a solid. Formulas show which atoms are joined, and no multiple bonds.", "caveat": "In rev-vdW-DF2's tests of this slab with Cl, CO and an adatom, a finer k-mesh than the energies' moved an energy of adsorption by up to 0.03 eV (1.5%), a wider cell (where the site was the same) by 0.02 eV (0.8%), and more held layers by 0.02 eV (0.9%), where the percentages are of those energies' mean size.", "series": ["Thermal ALD on Mo(110) with N2H4, in which the metal's precursor changes", "Thermal ALD on Mo(110) from MoOCl3, in which the co-reactant changes", "Thermal ALD from MoOCl3 and N2H4, in which the film or its face changes"], "conditions": "MoOCl3 at 10 Pa for 2 s, then N2H4 at 100 Pa for 10 s, each followed by 5 s in vacuum. Single MoOCl3 units are in equilibrium with larger molecules, which are taken to land as such units with no barrier.", "method": {"slab": "The slab was cut from the crystal at rev-vdW-DF2's lattice (a = 3.149 Å), and is 6.7 Å thick, with its lowest 50% of atoms held.", "dft": "Plane-wave PAW DFT in our DFT code. Each adsorbed fragment and each step was calculated alone on a slab about 11 to 14 Å wide. Learned potentials proposed poses and paths, and rev-vdW-DF2 gave the structures and the adsorbates' harmonic vibrations. r²SCAN+rVV10, optB88-vdW and RPBE are single points on those. optB88-vdW is close kin to rev-vdW-DF2, so their agreement shows little. RPBE has no dispersion, and can leave a molecule unbound on those structures, which acts as a false barrier to its landing, so its kinetics means little for bulky precursors.", "network": "The steps were listed by rule: the loss of each ligand, the scissions of small fragments, chosen transfers of H and of ligands, and the ways to volatile products. A step outside that list may be faster. A metal complex or silane that any of our cycles doses is taken only in the pose in which it lands, even where a step makes it on the face. Some have a form that is lower by 0.2 to about 2 eV, so such a step can be far too slow.", "rates": "Harmonic transition-state theory, on the adsorbates' own modes less a saddle's lowest, with those under 50 cm⁻¹ raised to that, and ideal gases with their full entropy. There's no tunnelling, and equivalent paths count once. Diffusion and a molecule's landing in its adsorbed state are assumed to have no barrier. An atom joins or leaves a solid, with no barrier, as a bare adatom. On a flat face a lone one usually lies well above the solid, so the last ligand may leave more easily at a real step or island. A metal atom can also do so with one of the face's O, as at a kink, and in a further run with one halogen. Either can give etching, which may or may not be real. Where DFT's layers of a compound film's own elements, or of Al or Zn, gather into islands, atoms also pass straight between those and the solids, which can speed etching as well as growth, though a step's values are a lone adatom's. Other atoms first have to leave theirs.", "simulation": "Our own mean-field rate equations, with 15 sites a nm² and nothing fitted to measurements, ran from the clean face for up to 100 cycles. Residues can go on building up for thousands, so even a growth that isn't marked as still changing may later fall, or stop. By-products never return, one with a metal, Si or B but no C or H leaves no faster than its vapour pressure in that functional allows (where it isn't also a reactant, and the calculated solids and 100 Pa of O2 can make it up; RPBE's is often many powers of ten above the others', and can give false etching), and the face keeps its structure. In a cycle, residues stay on top and block the face, and a solid that their chemical potentials favour is only noted. The precursor was also run by itself, on the steps that all its cycles on this face share, and once more with its metal's carbides, nitrides, oxides and phosphides free to grow and one atomic layer of the film within reach. Any carbon of its own can also become graphite, with no barrier, in a third such run, and in no other. In those three its own O, and its N except on a nitride, are crowded as its other fragments are. No other solid has a surface of its own, so the model can miss the growth of an oxide that ends a real window. The cycles ended sooner only where they repeated exactly, or were very slow to integrate. Any others are marked as still changing if their deposit varied by over 5% plus 0.005 atoms a nm² in the last 30, unless they swing. A swing's mean can depend on the time steps. Bare foreign adatoms that are under 1e-20 a site name no solid, unless the face also holds islands of them, or bare carbon chains.", "crowding": "A fragment's binding weakens as in DFT's layers of it, or of one with the same two or more atoms other than H, and steeply beyond the densest, which a small cell can make too sharp for a large ligand. Any other, and NH3, is raised by the layer's spreading pressure times its van der Waals footprint, and if it's volatile by at most its binding. Any attraction in DFT's layers is left out, unless single atoms gather into islands. A gas with a calculated vapour pressure counts as volatile above 1e-4 Pa, a sharp switch that can itself start or stop the growth. Only this cycle's own layers lend their curves, so another cycle on this face may crowd the same fragment differently. A molecule that may lie on top of the layer takes almost no room, so one that evaporates slowly can pile up past a layer. A metal complex's saddle is raised as its reactants are, and any other by the mean of its two sides. There are no hydrogen bonds between unlike species, so NH3 and H2O are hindered too much. In 5678 of our rev-vdW-DF2 calculations of a fragment or a saddle in a layer of another, made after this rule was chosen, the mean rise was 0.52 eV, and 0.80 eV by this rule, whose mean error was 0.50 eV (77% of the rises' mean size). 40% of those layers were of O, CO, Cl or F, and 75% on pure metals. A full layer can jam, since a step's products need their whole size in it, which can give a false lack of growth. Growth can be very sensitive to those sizes: making one residue 7% smaller cut one cycle's a hundredfold, and giving fragments that differ only in H their own sizes, in place of one, moved some onsets by over 200 K, in several functionals alike. The model also assumes that H crowds only H, that bare metal atoms crowd only each other, that a co-reactant's own O, N, halogen, Si, B, Al or Zn species crowd only each other (but for O beside a halide or oxide precursor), and that all the rest crowd each other. In DFT's layers those groups do crowd each other. The assumption stands in for a real layer's defects and for reactions on top of it, so the groups' amounts can add up to more than a real face holds. One further run has a single group."}, "checks_against_measurements": ["This model missed our pass mark against published processes (70% of each outcome right, and temperatures within 50 K, better than guessing their median and 75% in order). So did an earlier version, whose cases guided its changes. It ran at its own doses, on flat faces, and is fitted to no case, but wasn't built blind to any. Growth counted, self-limited or not, at any temperature that the paper tried, unless one foreign solid stayed favoured. The figures are rev-vdW-DF2's. Its new cases are too few for a pass. Of 6 processes that grew the metal, it grew it in 3, but all of those are just old cases with one more dose. In 6 that grew an oxide or a nitride, it grew no metal, but nothing else either. For 7 precursors, its temperatures of decomposition were a mean 219 K from the published ones (42% of the absolute temperature; +162 K with its sign), or 120 K (23%; +40 K) if their carbon can become graphite, against 85 K for guessing their median. Many of the published ones are only upper bounds, and one is disputed. On the old cases, which are no test of the changes, it grew the metal in 19 of the 24 that did (RPBE in 4, and rev-vdW-DF2 in 2 if every adsorbate crowds every other), and wrongly in 3 of the 11 that didn't. It was off by 78 K (16%; +58 K) in 18 lowest reported temperatures of growth, against 47 K for guessing, and by 267 K (50%; +255 K) in 8 of decomposition, or 126 K (24%; +37 K) with graphite, against 86 K. Temperatures outside 50 to 650 °C count as those ends, and without graphite 9 of the 15 precursors didn't decompose below 650 °C. Most of the processes that grew the metal burn the ligands of Ru, Rh or Ir, and none confirms the model's growth from a chloride, or of a silicide or an aluminide.", "Against the tabulated enthalpies of 26 whole reactions of 12 precursors (halides, carbonyls and RuO₄), for each molecule of precursor, the mean absolute error was 1.57 eV (47% of the mean size) in rev-vdW-DF2, 1.59 (47%) in r²SCAN+rVV10, 1.94 (57%) in optB88-vdW and 1.76 (52%) in RPBE. Every one was too far uphill in every method, so the methods' spread doesn't show this error. VASP repeated three of them in all but RPBE, and was a further 0.05 to 0.36 eV uphill (2% to 13% of the error). In rev-vdW-DF2, 93 differences between them of over 0.3 eV (5.1 on average) were 15% off, and 95% had the right sign. So rev-vdW-DF2 missed our pass mark (0.5 eV and 15%). For 3 that burn two precursors' ligands, the mean absolute error was 5.53 eV (8.9% of the mean size) in rev-vdW-DF2, 4.46 (7.1%) in r²SCAN+rVV10, 5.67 (9.1%) in optB88-vdW and 4.88 (7.8%) in RPBE. So rev-vdW-DF2 missed our pass mark (the same).", "Against 15 barriers of small molecules on Ru, Rh, Ir and NiAl, derived from measurements (three are those of functionals that match molecular beams, one of them RPBE), the mean absolute error was 0.41 eV (46% of the mean size) in rev-vdW-DF2, 0.50 (55%) in r²SCAN+rVV10, 0.35 (39%) in optB88-vdW and 0.16 (18%) in RPBE. On average rev-vdW-DF2 put the 7 from the gas 0.56 eV (77%) too low, the 5 splittings on the surface 0.29 eV (31%) too low and the 3 recombinations 0.28 eV (22%) too high. In rev-vdW-DF2, 29 differences between them of over 0.2 eV (0.87 on average) were 58% off, and 86% had the right sign. So rev-vdW-DF2 missed our pass mark (0.2 eV and 25%, with differences under 50% off and 85% right in sign). RPBE met it. Trends between faces are barely tested. No measured case had a halogen, a precursor or a large ligand, or was on Mo or a silicide.", "Against 9 binding energies of H, O and small molecules on Ru, Rh and Ir, derived from measurements, the mean absolute error was 0.33 eV (29% of the mean size) in rev-vdW-DF2, 0.49 (43%) in r²SCAN+rVV10, 0.33 (29%) in optB88-vdW and 0.29 (25%) in RPBE. In rev-vdW-DF2, all of them were too strong. RPBE's error is mostly that of NH₃ and two alkanes, which it binds too weakly or not at all. In rev-vdW-DF2, 7 differences between them of over 0.2 eV (0.61 on average) were 25% off, and 100% had the right sign. So rev-vdW-DF2 missed our pass mark (0.2 eV and 25%, with differences under 50% off and 85% right in sign). Trends between faces are barely tested. No measured case had a halogen, a precursor or a large ligand, or was on Mo or a compound."], "this_network": {"fragments": 36, "steps": {"with a saddle": 50, "with no saddle on their lowest proposed path": 4, "with an estimated top": 5, "dropped, since a fragment of theirs falls apart by itself": 2, "left out for want of a value": 1}, "layers": 9, "left_out": ["MoCl* + H* → Mo* + HCl*"]}, "how_steps_are_given": "Each functional's list is the reaction energy and the barrier (electronic, in eV), and log10 of the rate constant per second at 200, 300 and 400 °C. All are for the bare face, and count from reactants that lie apart, so crowding changes them. A rate is the constant times each reactant's coverage, and a landing's is for one site at its dose's pressure. The bonds and the prefactor are rev-vdW-DF2's, and the prefactor goes with the electronic barrier at 300 °C. The lists of fastest steps rank only scissions, chosen transfers and desorption, and not additions or most other reverse steps, which may be faster.", "cycle": {"simulation": "rev-vdW-DF2's at 375 °C", "outcome": "unlimited growth, with solid MoN favoured", "its last cycle's balance for each Mo atom, to two figures, without traces but with side reactions, which an endless supply of gas can make huge": "270000 MoOCl3(g) + 11 N2H4(g) → Mo(s) + 5.3 MoOCl4(g) + 140000 MoCl4(g) + 140000 MoO2Cl2(g) + 0.3 MoCl3(g) + 1.1 MoOCl2(g) + 22 H2(g) + 11 N2(g) + 0.048 HCl(g)", "doubt": "For its gases to leave at 375 °C, the model's crowding has to weaken their binding: MoO2Cl2's by at least 2.5 eV, MoCl4's by at least 3.2 eV, MoOCl4's by at least 3.7 eV, MoOCl2's by at least 2.5 eV and MoCl3's by at least 2.4 eV. On a real face they may stay, or react in another way.", "route": "One closed route along that cycle's net flows, for one unit of Mo. Others run beside it, so its net reaction needn't be the balance. By rev-vdW-DF2's free energies, about 1e-2 Pa of each by-product would stop it, and the model lets none build up. On balance this route takes up no N2H4.", "net": {"reaction": "6 MoOCl3(g) → Mo(s) + 4 MoOCl4(g) + MoO2Cl2(g)", "electronic energy, and free energy at 200, 300 and 400 °C with each gas at 1 bar, in eV": {"rev-vdW-DF2": [-1.16, 0.78, 1.17, 1.56], "r²SCAN+rVV10": [-0.24, 1.7, 2.09, 2.48], "optB88-vdW": [-0.93, 1.02, 1.4, 1.79], "RPBE": [0.4, 2.34, 2.73, 3.12]}, "agreement": "The functionals agree on the sign at 300 °C, where they differ by up to 1.56 eV, or 84% of its mean size.", "by_other_methods": {"about": "Enthalpy at 298 K, partly from measurement. The gases and the solid's free atoms are in each method, in Gaussians, with rev-vdW-DF2's vibrations. The atoms condense by their elements' measured enthalpies of sublimation (CRC Handbook, 2000), and a compound forms from its elements in rev-vdW-DF2. It has no spin–orbit coupling, whose lowering of a heavy atom would put deposition further downhill. No rate or simulation uses it. Against the tabulated enthalpies of 12 reductions of gaseous halides and oxides by H₂, the mean absolute error was 0.46 eV (20% of the mean size) in ωB97M-V, 0.55 (23%) in ωB97M(2) and 0.35 (15%) in CCSD(T). So ωB97M-V missed our pass mark (0.5 eV and 15%). On the 26 reactions by which the slabs' methods were checked, the mean absolute error was 0.72 eV (21% of the mean size) in ωB97M-V, 0.85 (25%) in ωB97M(2) and 0.32 (9.4%) in CCSD(T). On the 3 that burn ligands, the mean absolute error was 1.68 eV (2.7% of the mean size) in ωB97M-V, 1.68 (2.7%) in ωB97M(2) and 0.32 (2.1%) in CCSD(T) (on the 1 that gave a value). No scored case had Rh or Ir.", "enthalpy_at_25_°C_eV": {"CCSD(T)": -0.01, "ωB97M-V": 0.81, "ωB97M(2)": 0.04}}}, "doses": [{"dose": "MoOCl3", "sum": "6 MoOCl3(g) → Mo(s) + 4 MoOCl4(g) + MoO2Cl2(g)", "steps": [{"step": "MoOCl3(g) → MoOCl3*", "times": "6", "rev-vdW-DF2": [-5.36, 0.0, 3.7, 3.7, 3.7], "r²SCAN+rVV10": [-5.81, 0.0, 3.7, 3.7, 3.7], "optB88-vdW": [-5.28, 0.0, 3.7, 3.7, 3.7], "RPBE": [-3.18, 0.0, 3.7, 3.7, 3.7]}, {"step": "MoOCl3* → MoOCl2* + Cl*, with no saddle by assumption", "note": "Many starts of MoOCl3* fell apart as they relaxed on the learned potential PET-MAD, so the simulation lets it split and rejoin with no saddle, beside any path that has one. DFT didn't test that.", "reaction_energy_eV": {"rev-vdW-DF2": -0.36, "r²SCAN+rVV10": -0.29, "optB88-vdW": -0.4, "RPBE": -0.56}}, {"step": "MoOCl3* + Cl* → MoOCl4*", "times": "5", "rev-vdW-DF2": [1.06, 1.06, 1.4, 3.3, 4.7], "r²SCAN+rVV10": [1.11, 1.11, 0.9, 3.0, 4.4], "optB88-vdW": [1.06, 1.06, 1.3, 3.3, 4.7], "RPBE": [0.89, 0.89, 3.2, 4.9, 6.0], "bonds_at_the_saddle": "Mo–Cl 2.58 Å", "log10_prefactor": 12.7}, {"step": "MoOCl4* → MoCl4* + O*", "note": "In DFT further bonds parted beyond its top.", "rev-vdW-DF2": [-1.16, 0.16, 10.8, 11.0, 11.2], "r²SCAN+rVV10": [-1.18, 0.18, 10.5, 10.8, 11.0], "optB88-vdW": [-1.22, 0.12, 11.1, 11.4, 11.5], "RPBE": [-1.12, 0.12, 11.1, 11.3, 11.5], "bonds_at_the_saddle": "Mo–O 2.56 Å", "log10_prefactor": 12.4}, {"step": "MoOCl4* → MoOCl4(g)", "times": "4", "rev-vdW-DF2": [6.07, 6.07, -46.6, -35.5, -27.7], "r²SCAN+rVV10": [6.79, 6.79, -54.3, -41.8, -33.1], "optB88-vdW": [5.98, 5.98, -45.6, -34.7, -27.0], "RPBE": [3.88, 3.88, -23.3, -16.2, -11.3], "log10_prefactor": 17.9}, {"step": "MoCl4* → MoCl2* + 2 Cl*, with no saddle by assumption", "note": "Many starts of MoCl4* fell apart as they relaxed on the learned potential PET-MAD, so the simulation lets it split and rejoin with no saddle, beside any path that has one. DFT didn't test that.", "reaction_energy_eV": {"rev-vdW-DF2": -0.99, "r²SCAN+rVV10": -0.95, "optB88-vdW": -0.99, "RPBE": -1.17}}, {"step": "MoOCl2* + O* → MoO2Cl2*", "note": "In DFT further bonds parted beyond its top.", "rev-vdW-DF2": [0.33, 0.62, 5.9, 7.1, 7.9], "r²SCAN+rVV10": [0.31, 0.66, 5.4, 6.7, 7.5], "optB88-vdW": [0.39, 0.61, 6.0, 7.1, 7.9], "RPBE": [0.53, 0.61, 6.0, 7.1, 7.9], "bonds_at_the_saddle": "Mo–O 2.79 Å", "log10_prefactor": 12.5}, {"step": "MoO2Cl2* → MoO2Cl2(g)", "rev-vdW-DF2": [4.99, 4.99, -34.5, -25.3, -18.9], "r²SCAN+rVV10": [5.57, 5.57, -40.6, -30.4, -23.3], "optB88-vdW": [4.94, 4.94, -33.9, -24.9, -18.6], "RPBE": [2.88, 2.88, -12.0, -6.7, -3.1], "log10_prefactor": 18.6}, {"step": "MoCl2* → MoCl* + Cl*", "rev-vdW-DF2": [0.04, 0.38, 8.8, 9.5, 10.0], "r²SCAN+rVV10": [-0.01, 0.35, 9.1, 9.8, 10.2], "optB88-vdW": [0.06, 0.4, 8.6, 9.3, 9.9], "RPBE": [0.11, 0.49, 7.7, 8.6, 9.2], "bonds_at_the_saddle": "Mo–Cl 2.88 Å", "log10_prefactor": 12.8}, {"step": "MoCl* → Mo* + Cl*", "rev-vdW-DF2": [-0.3, 0.09, 11.7, 11.9, 12.0], "r²SCAN+rVV10": [-0.32, 0.08, 11.8, 12.0, 12.1], "optB88-vdW": [-0.28, 0.09, 11.7, 11.9, 12.0], "RPBE": [-0.19, 0.14, 11.2, 11.5, 11.6], "bonds_at_the_saddle": "Mo–Cl 2.72 Å", "log10_prefactor": 12.7}, {"step": "Mo* → Mo(s)", "reaction_energy_eV": {"rev-vdW-DF2": -1.12, "r²SCAN+rVV10": -1.18, "optB88-vdW": -1.03, "RPBE": -0.99}}]}]}, "competing_reactions": {"fastest_steps_of_each_reactant_and_ligand": {"MoOCl3*": [{"step": "MoOCl3* → MoOCl2* + Cl*, with no saddle by assumption", "values": "as above"}, {"step": "MoOCl3* → MoOCl2* + Cl*", "rev-vdW-DF2": [-0.36, 0.2, 10.3, 10.6, 10.9], "r²SCAN+rVV10": [-0.29, 0.24, 9.9, 10.3, 10.6], "optB88-vdW": [-0.4, 0.18, 10.5, 10.9, 11.1], "RPBE": [-0.56, 0.17, 10.6, 10.9, 11.1], "bonds_at_the_saddle": "Mo–Cl 3.12 Å", "log10_prefactor": 12.4}, {"step": "MoOCl3* → MoCl3* + O*", "note": "In DFT further bonds parted beyond its top.", "rev-vdW-DF2": [0.12, 0.57, 6.6, 7.6, 8.4], "r²SCAN+rVV10": [0.18, 0.62, 6.0, 7.2, 8.0], "optB88-vdW": [0.08, 0.53, 7.0, 8.0, 8.7], "RPBE": [-0.21, 0.46, 7.8, 8.6, 9.2], "bonds_at_the_saddle": "Mo–O 2.72 Å", "log10_prefactor": 12.6}, {"step": "MoOCl3* → MoOCl3(g)", "rev-vdW-DF2": [5.36, 5.36, -37.1, -27.3, -20.4], "r²SCAN+rVV10": [5.81, 5.81, -41.9, -31.3, -23.8], "optB88-vdW": [5.28, 5.28, -36.2, -26.6, -19.8], "RPBE": [3.18, 3.18, -13.8, -8.1, -4.1], "log10_prefactor": 19.8}], "N2H4*": [{"step": "N2H4* → 2 NH2*", "rev-vdW-DF2": [-2.65, 0.28, 11.2, 11.6, 11.9], "r²SCAN+rVV10": [-2.78, 0.39, 10.0, 10.7, 11.1], "optB88-vdW": [-2.7, 0.24, 11.6, 12.0, 12.2], "RPBE": [-2.57, 0.27, 11.3, 11.7, 12.0], "bonds_at_the_saddle": "N–N 1.79 Å", "log10_prefactor": 14.1}, {"step": "N2H4* → NH2NH* + H*", "rev-vdW-DF2": [-1.25, 0.58, 8.2, 9.0, 9.6], "r²SCAN+rVV10": [-1.34, 0.59, 8.1, 8.9, 9.5], "optB88-vdW": [-1.24, 0.63, 7.7, 8.6, 9.2], "RPBE": [-1.12, 0.69, 7.0, 8.0, 8.7], "bonds_at_the_saddle": "N–H 1.30 Å", "log10_prefactor": 14.1}, {"step": "N2H4* + O* → NH2NH* + OH*", "rev-vdW-DF2": [-0.13, 0.69, 6.7, 7.7, 8.5], "r²SCAN+rVV10": [-0.17, 0.74, 6.1, 7.3, 8.1], "optB88-vdW": [-0.13, 0.7, 6.5, 7.6, 8.4], "RPBE": [-0.02, 0.72, 6.3, 7.4, 8.2], "bonds_at_the_saddle": "N–H 1.39 Å, H–O 1.14 Å", "log10_prefactor": 13.7}, {"step": "N2H4* → N2H4(g)", "rev-vdW-DF2": [1.73, 1.73, -0.6, 2.5, 4.6], "r²SCAN+rVV10": [1.88, 1.88, -2.1, 1.2, 3.5], "optB88-vdW": [1.71, 1.71, -0.3, 2.6, 4.7], "RPBE": [0.91, 0.91, 8.2, 9.7, 10.7], "log10_prefactor": 17.7}]}, "the_precursor_alone": {"about": "One dose and purge of the precursor on the clean face at 400 °C, in rev-vdW-DF2's simulation.", "gases_given_off_less_taken_up_per_nm2": {"MoOCl3(g)": -42000, "MoCl4(g)": 21000, "MoO2Cl2(g)": 21000, "MoOCl4(g)": 1.0, "MoOCl2(g)": 0.3, "MoCl3(g)": 0.089}, "left_on_each_nm2": {"O*": 8.6, "Cl*": 4.0}, "doubt": "For its gases to leave at 400 °C, the model's crowding has to weaken their binding: MoCl4's by at least 3.1 eV, MoO2Cl2's by at least 2.4 eV, MoOCl4's by at least 3.6 eV and MoOCl2's by at least 2.4 eV. On a real face they may stay, or react in another way.", "one_of_its_routes": "MoOCl3(g) → 1/2 MoCl4(g) + 1/2 MoO2Cl2(g)", "steps": [{"step": "MoOCl3(g) → MoOCl3*", "values": "as above"}, {"step": "MoOCl3* → MoOCl2* + Cl*, with no saddle by assumption", "times": "1/2", "values": "as above"}, {"step": "MoOCl3* + Cl* → MoOCl4*", "times": "1/2", "values": "as above"}, {"step": "MoOCl4* → MoCl4* + O*", "times": "1/2", "values": "as above"}, {"step": "MoCl4* → MoCl4(g)", "times": "1/2", "rev-vdW-DF2": [5.74, 5.74, -42.1, -31.6, -24.3], "r²SCAN+rVV10": [5.91, 5.91, -43.9, -33.1, -25.5], "optB88-vdW": [5.64, 5.64, -41.0, -30.7, -23.5], "RPBE": [3.59, 3.59, -19.2, -12.7, -8.2], "log10_prefactor": 18.9}, {"step": "MoOCl2* + O* → MoO2Cl2*", "times": "1/2", "values": "as above"}, {"step": "MoO2Cl2* → MoO2Cl2(g)", "times": "1/2", "values": "as above"}]}, "by_thermodynamics": {"about": "Each reactant's most favourable overall reaction by itself or with the film, whatever its rate, among the calculated solids and this network's gases, by rev-vdW-DF2's free energy at 300 °C.", "MoOCl3": {"reaction": "Mo(s) + MoOCl3(g) → 3/2 MoCl2(s) + 1/2 MoO2(s)", "electronic energy, and free energy at 200, 300 and 400 °C with each gas at 1 bar, in eV": {"rev-vdW-DF2": [-2.56, -1.25, -0.99, -0.74], "r²SCAN+rVV10": [-2.8, -1.49, -1.23, -0.97], "optB88-vdW": [-2.76, -1.45, -1.2, -0.94], "RPBE": [-0.93, 0.38, 0.64, 0.9]}, "agreement": "The functionals disagree on the sign at 300 °C, where they differ by up to 1.87 eV, or 184% of its mean size."}, "N2H4": {"reaction": "4 Mo(s) + N2H4(g) → 2 Mo2N(s) + 2 H2(g)", "electronic energy, and free energy at 200, 300 and 400 °C with each gas at 1 bar, in eV": {"rev-vdW-DF2": [-2.49, -3.43, -3.52, -3.62], "r²SCAN+rVV10": [-2.29, -3.23, -3.32, -3.42], "optB88-vdW": [-2.59, -3.53, -3.63, -3.73], "RPBE": [-1.28, -2.22, -2.32, -2.42]}, "agreement": "The functionals agree on the sign at 300 °C, where they differ by up to 1.31 eV, or 41% of its mean size."}}, "decomposition_in_the_gas": {"method": "Single points in Gaussian bases in our DFT code, on PBE0-D3(BJ) structures, for the single steps that a search with the learned potential OrbMol-v2 found likeliest. Saddles have transition-state theory's rates, and bonds that break without one a ceiling, from rejoining at every collision. The rates are for 10 Pa of the vapour in 100 Pa of N2, and are forward ones alone, so less is lost where the products rejoin. Surfaces, chains and routes of several steps aren't counted, and can be far faster. Against 5 measured rates of silanes' and aluminium alkyls' eliminations at high pressure, the rates were off by a mean factor of 18.1 in ωB97M-V, 19.8 in PBE0-D3(BJ) and 86.0 in r²SCAN-D4. As free-energy barriers, in ωB97M-V, 8 differences between them of over 0.2 eV (0.68 on average) were 29% off, and 100% had the right sign. So ωB97M-V missed our pass mark (tenfold, with differences under 50% off and 85% right in sign). No transition metal's rate was checked, nor the slowing at low pressure. These rates aren't in the simulation.", "MoOCl3": {"fastest_at_400_°C": "MoOCl3 → MoOCl2 + Cl", "doubts": ["Some of these results are doubtful; see the notes after them."], "log10 of a ceiling on the calculated channels' forward rate per second at 200, 300 and 400 °C": {"ωB97M-V": [-18.6, -13.0, -9.1], "PBE0-D3(BJ)": [-19.8, -13.9, -9.9], "r²SCAN-D4": [-22.2, -15.8, -11.4], "ωB97M(2)": [-19.8, -13.9, -9.8], "CCSD(T)": [-18.5, -12.8, -9.0]}, "notes_on_the_results": {"doubts": ["The splitting of Mo2O2Cl6 isn't counted as decomposition. In ωB97M-V, 31.3% of the formula units in 10 Pa are single MoOCl3 at 100 °C, and 100% at 400 °C. The total lacks their reactions with each other, and the oligomers' own channels."]}}, "N2H4": {"fastest_at_400_°C": "N2H4 → 2 NH2", "doubts": ["The total lacks N2H4 → NHNH + H2, which has no rate but may be faster."], "log10 of a ceiling on the calculated channels' forward rate per second at 200, 300 and 400 °C": {"ωB97M-V": [-16.7, -11.6, -8.0], "PBE0-D3(BJ)": [-16.1, -11.1, -7.6], "r²SCAN-D4": [-13.5, -9.0, -5.9], "ωB97M(2)": [-16.8, -11.7, -8.1], "CCSD(T)": [-15.6, -10.7, -7.3]}}}}, "simulated_growth": {"about": "Simulated every 25 °C. Growth is the metal's atoms a nm² in the last cycle, and counts from 0.15. It's unlimited, as in chemical vapour deposition, if it's over 30 or if a dose of the precursor by itself still deposits over a quarter as much after 200 to 1,900 s of it, on the shared steps, which lack any traps or routes that this cycle's add. That deposit may then still be changing, by tenfold or more. What one reactant deposits otherwise is named at about that share, and etching is a net loss of the metal. Such rates assume an endless supply of gas. Self-limited growth needn't be saturated, since the cycle may clear the residues that stop a reactant by itself. A window is where growth is self-limited, the metal's share of the deposit is within 9 at.% of the film's, the precursor doesn't go on depositing with its residues, and no foreign solid is named. One is named only if it's favoured at the end of every dose (in unlimited growth, of the precursor's), among the elements and the incomplete set of compounds, nearly all binary, that were calculated. The face also has to hold over one atom a nm² of each of its foreign elements, even if only in whole ligands, so a solid may be favoured within a window too. Of several, the one that gains most for each of its atoms is named, though another may be more stable. Wherever growth passed those tests as self-limited, up to five cycles were also run with the precursor's dose 100 times as long, and likewise with that of any co-reactant with Al or Zn. The precursor's part of a deposit is its metal, and that co-reactant's is all the rest. Unless that part was then under 4.5 atoms a nm², or under 7.5 times the usual growth, whole runs followed with the dose 10 and 100 times as long, and one that swings gives its mean. A rise from one length to the next is steep if each usual dose's length adds over 0.15 atoms a nm², and over a quarter of the usual growth. Growth doesn't count as self-limited where that part passes 45 atoms a nm² (80 for the precursor on a metal, with a co-reactant of Si or B, or with one of Al or Zn where the precursor alone deposits under 0.15) with or after a steep rise, even if it then levels off. Where the hundredfold dose gave under 45, but over 13.5 and over 22.5 times the usual growth, a dose 1,000 times as long was run too, which counts only if its own rise is steep. All those runs start from the clean face, which a longer dose can poison sooner, so a rise can be missed. The amounts are given up to 400 °C, and not for the further runs. All four functionals put every checked deposition from a halide, a carbonyl or RuO4 too far uphill, by about half of its enthalpy's mean size, so a lack of growth, or etching, may be false even where they agree.", "doubt": "MoCl3 or MoCl4 or MoOCl2 leaves as fast as its vapour pressure in the model allows at 50 to 150 and 350 to 375 °C in optB88-vdW. That rate is an upper bound, and the pressure can be several powers of ten off, so any etching, onset or end of growth there is unsure. Growth counts as self-limited at 575 to 650 °C in rev-vdW-DF2, though it's unlimited at a lower temperature. Only thresholds tell the two apart, so it may still rise in step with the dose. Up to 400 °C the film is etched as MoO2Cl2 in only some functionals (325 °C in RPBE), so that may be their error. Up to 400 °C the film is etched as MoCl4 in only some functionals (350 to 400 °C in RPBE), so that may be their error. Near or below the simulated amounts of NH*, N* and O*, DFT's layers rebuild the face or react, so their saturation is unsure, and a real face may go on reacting.", "rev-vdW-DF2": {"outcomes": {"50 to 350 °C": "no growth of Mo, with solid MoN favoured", "375 to 425 °C": "unlimited growth, with solid MoN favoured", "450 °C": "unlimited growth, with solid Mo2N favoured", "475 to 550 °C": "unlimited growth", "575 to 650 °C": "self-limited growth"}, "°C": [100, 150, 200, 250, 300, 350, 400], "Mo in a cycle": [0, 0, 0.0059, 0.13, 0.14, 0.14, 0.19], "Mo from the precursor alone": [0, 0, 0.0059, 0.13, 0.14, 0.14, 0.18], "at_350_°C_where_the_cycles_give_no_growth": {"left_on_each_nm2": {"N*": 11, "O*": 8.3, "Cl*": 3.9}, "most_limiting_step": "MoOCl4* → MoOCl4(g), in the dose and purge of MoOCl3. Its barrier on the bare face is 6.07 eV. Made ten times faster both ways, it raises the growth a few cycles later from 0.14 to 1.1, the most of 24 tried that pile up no residue. Over the last 20 of 200 more cycles the mean growth is 1.1 with that haste, and 0.14 without."}}, "r²SCAN+rVV10": {"outcomes": {"50 to 425 °C": "no growth of Mo, with solid MoN favoured", "450 to 650 °C": "no growth of Mo, with solid MoO2 favoured"}, "°C": [100, 150, 200, 250, 300, 350, 400], "Mo in a cycle": [0, 0, 0, 0, 0, 0, 0], "Mo from the precursor alone": [0, 0, 0, 0, 0, 0, 0], "at_400_°C_where_the_cycles_give_no_growth": {"left_on_each_nm2": {"O*": 14, "N*": 11}}}, "optB88-vdW": {"outcomes": {"50 to 400 °C": "no growth of Mo, with solid MoN favoured", "425 to 450 °C": "no growth of Mo, with solid Mo2N favoured", "475 to 575 °C": "no growth of Mo", "600 to 625 °C": "no growth of Mo, with solid MoO2 favoured", "650 °C": "etching"}, "°C": [100, 150, 200, 250, 300, 350, 400], "Mo in a cycle": [0, 0, 0.0056, 0.067, 0.069, 0.082, 0.082], "Mo from the precursor alone": [0, 0.0054, 0.0056, 0.067, 0.069, 0.081, 0.076], "at_400_°C_where_the_cycles_give_no_growth": {"left_on_each_nm2": {"O*": 11, "N*": 8.5, "Cl*": 2.4}, "most_limiting_step": "MoOCl4* → MoOCl4(g), in the dose and purge of MoOCl3. Its barrier on the bare face is 5.98 eV. Made ten times faster both ways, it raises the growth a few cycles later from 0.082 to 1.1, the most of 30 tried that pile up no residue. Over the last 20 of 200 more cycles the mean growth is 1.1 with that haste, and 0.082 without."}}, "RPBE": {"outcomes": {"50 °C": "no growth of Mo, with solid Mo2N favoured", "75 to 175 °C": "no growth of Mo, with solid MoN favoured", "200 to 225 °C": "no growth of Mo", "250 °C": "no growth of Mo, with solid Mo2N favoured", "275 to 300 °C": "no growth of Mo", "325 to 650 °C": "etching"}, "°C": [100, 150, 200, 250, 300, 350, 400], "Mo in a cycle": [0, 0, 0, 0, 0, -0.56, -2.0], "Mo from the precursor alone": [0, 0, 0, 0, 0, 0, -2.0], "at_300_°C_where_the_cycles_give_no_growth": {"left_on_each_nm2": {"O*": 14, "N*": 8.1}}}, "rev-vdW-DF2, if every adsorbate crowds every other": {"50 °C": "no growth of Mo", "75 °C": "no growth of Mo, with solid Mo2N favoured", "100 to 400 °C": "no growth of Mo, with solid MoN favoured", "425 to 500 °C": "unlimited growth, with solid MoN favoured", "525 °C": "unlimited growth", "550 to 600 °C": "self-limited growth", "625 °C": "no growth of Mo", "650 °C": "etching"}, "rev-vdW-DF2, if a metal atom can join or leave the film with one halogen, as at a kink": {"50 to 250 °C": "no growth of Mo, with solid MoN favoured", "275 °C": "unlimited growth, with solid MoN favoured", "300 to 325 °C": "no growth of Mo, with solid MoN favoured", "350 to 425 °C": "unlimited growth, with solid MoN favoured", "450 °C": "unlimited growth, with solid Mo2N favoured", "475 to 575 °C": "unlimited growth", "600 °C": "self-limited growth", "625 °C": "no growth of Mo", "650 °C": "etching"}}, "one_simulated_cycle": {"about": "Cycle 4 of rev-vdW-DF2's simulation at 375 °C, on each nm². Only the largest amounts are given.", "doses": [{"dose": "MoOCl3", "gases_given_off_less_taken_up": {"MoOCl3(g)": -44000, "MoO2Cl2(g)": 22000, "MoCl4(g)": 22000, "MoOCl4(g)": 0.86, "N2(g)": 0.24, "MoOCl2(g)": 0.17, "MoCl3(g)": 0.049}, "left_after_its_purge": {"N*": 9.6, "O*": 8.5, "Cl*": 4.0}}, {"dose": "N2H4", "gases_given_off_less_taken_up": {"H2(g)": 3.6, "N2H4(g)": -1.8, "N2(g)": 1.6, "HCl(g)": 0.0078}, "left_after_its_purge": {"N*": 10, "O*": 8.5, "Cl*": 3.9}}]}, "simulated_window_up_to_400_°C": {"rev-vdW-DF2": "none", "r²SCAN+rVV10": "none", "optB88-vdW": "none", "RPBE": "none", "agreement": "No functional has one.", "rev-vdW-DF2, if every adsorbate crowds every other": "none", "rev-vdW-DF2, if the steps whose tops weren't found have no barrier": "none", "rev-vdW-DF2, if a metal atom can join or leave the film with one halogen, as at a kink": "none"}}